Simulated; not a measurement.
{"material": "amorphous SiO₂/largely crystalline HfO₂ with an oxide layer of 75% Dy and 25% Gd", "family": "dipole layers between amorphous silica and largely crystalline hafnia", "design": {"dopant": "Gd", "codopant": "Dy", "share": 75}, "added_cations_1e14_per_cm2": {"Dy": 5.44, "Gd": 1.81}, "method": "Learned potentials made this structure. NEP89 quenched the two films, and PET-MAD relaxed them, and then, with every mass set to 25 u, melted the middle of the stack at 5000 K, held it at 3200 K for 4.5 ps, cooled it to 1400 K in 9 ps and then to 100 K, and relaxed it. r²SCAN in VASP at 420 eV (PAW, Γ point, dipole correction) then relaxed it for up to 12 steps, towards 0.12 eV/Å. Atoms tagged 0 stayed where the potentials put them, and those tagged 2 moved as one body. A threshold shift is the vacuum step of a blank, which is the same stack with a layer of HfO₂, less this stack's. The learned potential is poor for open 4f shells, so it melted Y in place of Dy, and only the DFT relaxation tells the two apart. There Dy is trivalent, with its 4f electrons held in the core, so their levels are left out of the gap. The learned potential is poor for open 4f shells, so it melted Y in place of Gd, and only the DFT relaxation tells the two apart. There Gd is trivalent, with its 4f electrons held in the core, so their levels are left out of the gap. Our DFT code has no PAW file of Eu, Gd or Yb with 4f in the core, so VASP calculated these cells. The undoped ones are our DFT code's.", "check_against_measurements": "This method missed its check: for six elements, differences between mean shifts were 0.32 V off, where 0.25 was allowed and predicting no change gives 0.44. That supports a large change's direction, and not its size. The other quantities are unchecked. Measured with Dy alone, in other stacks: about −0.25 V from a 1 nm cap, of which an unknown share reached the interface (Van Elshocht et al., Journal of Vacuum Science and Technology B 27, 209, 2009). Measured with Gd alone, in other stacks: about −0.35 V from a cap of unknown dose, though +0.11 V without the gate's silicon overlayer (Caraveo-Frescas et al., Applied Physics Letters, 2012).", "limits": "There is no silicon channel, gate metal or fixed charge, and the layer was put at the interface by hand. The potentials have no explicit long-range electrostatics. PET-MAD's energies favour large dipoles more than r²SCAN's do, so it probably exaggerates differences between layers. The slab's free faces can set its gap. The melt's height is fixed by an assumed volume for each oxide, which the added thickness mostly repeats.", "note": "This is one small glass. Its step scatters from glass to glass by 0.6 to 1.2 V, depending on the layer, so only the mean of many is a prediction. A state's shares are of its weight inside VASP's PAW spheres, and another division would give other shares.", "caution": "Some of these results are doubtful; see the notes after them.", "zero_of_the_shifts": "The blank only adds HfO₂ to HfO₂, which should shift nothing, yet its vacuum step lies 0.26 ± 0.05 V from that of the stack with no layer, for an unknown cause. So the zero of these shifts is unsure by about that much, and those from the blank were mostly more negative than the measured ones.", "threshold_shift_of_all_cells_V": {"mean": -0.451, "standard_error": 0.075, "cells": 128, "mean_from_the_stack_with_no_layer": -0.186}, "r2SCAN": {"vacuum_step_hafnia_less_silica_eV": -1.208, "slab_gap_eV": 4.024, "highest_filled_state_shares": {"Si": 0.01, "O": 0.9, "Hf": 0.03, "Dy": 0.04, "Gd": 0.03}, "lowest_empty_state_shares": {"Si": 0.0, "O": 0.15, "Hf": 0.85, "Dy": 0.0, "Gd": 0.0}, "threshold_shift_V": -0.164, "largest_force_left_eV_per_angstrom": 0.12, "dopants": {"Dy": {"effective_coordination_number": 5.35, "oxygen_bond_angstrom": 2.266, "share_of_its_oxygens_on_Si": 0.52, "share_of_its_oxygens_on_Hf": 0.44}, "Gd": {"effective_coordination_number": 5.35, "oxygen_bond_angstrom": 2.319, "share_of_its_oxygens_on_Si": 0.64, "share_of_its_oxygens_on_Hf": 0.27}}, "Si_O_Si_bridges": 40, "oxygens_on_one_Si": 16, "O_O_bonds": 0}, "structure_from_the_learned_potentials": {"cell_angstrom": [10.5, 10.5, 29.0], "elements": "Si Si Si O Si O Si O O O O Si Si Si Si O O Si O Si Si O O Si O Si O O Si O O Si O Si O Si Si O Si Si Si O O O O O O O O Si O O O O Si O O O O O O O O O O O O O O O O O O Hf Hf O O O O O O O O O Hf O O O O O O O O Hf O O O Hf O Hf O O Hf O Hf Hf Hf O O O Hf O O Hf Hf O O Hf O O Hf Hf O O O Hf Hf O O Hf Hf O Hf O O O O Hf Hf O O Hf O O O Dy Dy O O O Dy Gd O Gd O O O O O Dy O Dy Dy O", "tags": "10111100011101110101110110100110100001000111000001010100100100000101011121111211211122212221211122121122112222222211222211212111121121211212122111111111111111111111", "positions_angstrom": [[2.774, 10.028, 16.219], [4.583, 10.281, 6.083], [4.571, 6.239, 10.529], [0.436, 0.071, 11.297], [9.38, 8.22, 12.193], [8.641, 3.729, 9.968], [7.96, 3.932, 8.469], [3.571, 0.845, 5.325], [2.392, 4.998, 7.587], [0.358, 1.987, 9.72], [5.78, 6.861, 9.619], [7.588, 6.386, 13.94], [2.43, 1.911, 5.842], [1.091, 0.485, 9.81], [4.447, 3.105, 10.521], [2.703, 0.695, 9.69], [4.439, 0.126, 7.686], [1.795, 3.496, 12.216], [9.932, 1.533, 7.342], [9.872, 2.945, 10.697], [9.249, 0.403, 11.268], [4.528, 6.847, 12.009], [4.771, 2.489, 8.864], [7.099, 0.21, 15.584], [4.996, 4.635, 10.651], [3.667, 1.329, 8.488], [3.201, 6.342, 9.655], [2.744, 3.464, 5.414], [8.448, 7.494, 6.64], [8.314, 7.091, 12.642], [5.939, 10.475, 14.476], [3.612, 7.319, 6.37], [2.106, 4.652, 13.311], [7.721, 10.218, 5.902], [0.664, 5.128, 5.721], [2.115, 6.365, 8.419], [6.062, 6.389, 8.109], [9.184, 1.925, 11.806], [2.249, 4.91, 5.962], [8.604, 1.15, 8.195], [9.87, 1.815, 5.738], [2.846, 3.32, 10.954], [0.632, 9.616, 8.98], [9.644, 8.081, 10.59], [9.361, 3.34, 5.4], [0.924, 1.578, 5.273], [7.606, 2.42, 8.01], [9.434, 7.773, 7.918], [8.337, 8.736, 5.6], [10.386, 8.122, 9.164], [4.711, 6.505, 7.248], [5.067, 2.17, 11.652], [7.852, 10.403, 7.514], [8.665, 9.748, 12.214], [9.651, 4.77, 6.144], [9.295, 4.494, 7.716], [0.773, 6.76, 9.182], [6.132, 10.405, 5.556], [3.072, 6.178, 5.314], [6.627, 5.155, 13.682], [4.128, 8.732, 5.784], [7.008, 7.414, 7.334], [8.808, 6.131, 5.81], [6.715, 4.896, 8.098], [2.352, 7.602, 7.38], [0.203, 8.251, 13.138], [8.712, 0.802, 5.158], [2.838, 0.966, 15.458], [2.51, 1.845, 7.469], [8.73, 0.528, 9.721], [6.806, 7.583, 14.775], [0.364, 3.897, 11.516], [8.65, 1.72, 23.768], [3.062, 6.997, 19.67], [8.348, 7.568, 16.386], [1.658, 7.006, 18.053], [1.983, 10.235, 17.69], [8.62, 3.471, 21.814], [0.213, 2.024, 16.26], [0.919, 5.125, 16.174], [0.966, 8.706, 23.842], [1.967, 8.796, 19.786], [7.082, 3.666, 18.04], [4.514, 3.562, 18.176], [4.775, 5.208, 22.298], [8.654, 8.713, 23.778], [8.618, 10.46, 21.822], [1.776, 2.122, 13.139], [5.895, 3.462, 22.002], [3.405, 1.713, 23.78], [8.623, 6.97, 21.812], [4.696, 0.195, 18.299], [0.65, 6.965, 22.013], [3.102, 3.434, 19.679], [4.098, 3.29, 14.667], [1.995, 5.19, 19.781], [3.406, 8.704, 23.768], [7.364, 6.962, 23.394], [7.303, 1.568, 19.578], [10.03, 5.217, 22.299], [9.749, 5.173, 20.1], [9.558, 6.833, 18.139], [7.359, 3.466, 23.394], [3.371, 6.942, 21.82], [8.321, 6.983, 19.708], [3.237, 10.424, 19.694], [10.03, 8.712, 22.311], [3.365, 10.465, 21.823], [3.366, 3.453, 21.814], [3.404, 5.2, 23.774], [10.031, 1.714, 22.306], [0.964, 1.714, 23.836], [0.961, 5.214, 23.832], [7.362, 10.464, 23.402], [8.524, 10.439, 19.762], [7.028, 6.787, 17.849], [0.643, 3.464, 22.016], [2.115, 10.46, 23.412], [6.215, 8.71, 23.826], [0.644, 10.461, 22.028], [8.431, 3.54, 19.698], [5.745, 5.231, 18.59], [6.209, 5.213, 23.824], [4.475, 8.68, 20.116], [8.651, 5.221, 23.765], [0.643, 5.187, 18.18], [5.729, 1.928, 18.378], [7.189, 5.284, 20.019], [9.79, 1.807, 20.136], [2.114, 6.956, 23.405], [0.449, 8.642, 18.279], [4.417, 6.75, 18.193], [4.774, 1.714, 22.304], [2.018, 1.585, 19.708], [6.212, 1.719, 23.827], [7.33, 8.843, 19.487], [4.155, 9.168, 16.26], [4.782, 8.708, 22.302], [0.52, 1.751, 18.273], [5.89, 10.463, 22.018], [8.451, 0.886, 15.026], [2.114, 3.46, 23.403], [5.896, 6.958, 22.003], [4.503, 5.16, 20.206], [1.822, 9.112, 15.26], [4.453, 1.407, 13.614], [8.641, 2.698, 16.127], [3.428, 10.0, 13.091], [9.797, 8.626, 20.112], [4.534, 1.833, 20.192], [4.399, 5.146, 13.551], [4.665, 8.471, 14.09], [1.82, 3.402, 17.988], [1.226, 6.977, 14.909], [7.308, 9.397, 16.586], [3.415, 6.767, 14.626], [9.849, 10.497, 18.26], [6.659, 1.447, 16.629], [9.694, 3.44, 18.108], [1.398, 10.364, 13.502], [10.159, 8.351, 16.348], [2.036, 3.2, 15.398], [5.55, 8.653, 17.98], [8.791, 6.085, 15.064]]}, "structure_after_r2SCAN": {"cell_angstrom": [10.5, 10.5, 29.0], "elements": "Si Si Si O Si O Si O O O O Si Si Si Si O O Si O Si Si O O Si O Si O O Si O O Si O Si O Si Si O Si Si Si O O O O O O O O Si O O O O Si O O O O O O O O O O O O O O O O O O Hf Hf O O O O O O O O O Hf O O O O O O O O Hf O O O Hf O Hf O O Hf O Hf Hf Hf O O O Hf O O Hf Hf O O Hf O O Hf Hf O O O Hf Hf O O Hf Hf O Hf O O O O Hf Hf O O Hf O O O Dy Dy O O O Dy Gd O Gd O O O O O Dy O Dy Dy O", "tags": "10111100011101110101110110100110100001000111000001010100100100000101011121111211211122212221211122121122112222222211222211212111121121211212122111111111111111111111", "positions_angstrom": [[3.03, 10.011, 15.831], [4.583, 10.281, 6.083], [4.584, 6.309, 10.466], [0.458, 0.097, 11.217], [9.515, 8.221, 12.067], [8.618, 3.737, 9.969], [7.96, 3.932, 8.469], [3.571, 0.845, 5.325], [2.392, 4.998, 7.587], [0.365, 2.034, 9.679], [5.801, 6.925, 9.59], [7.772, 6.222, 13.665], [2.43, 1.911, 5.842], [1.089, 0.529, 9.735], [4.451, 3.174, 10.425], [2.708, 0.706, 9.681], [4.439, 0.126, 7.686], [1.85, 3.563, 12.03], [9.932, 1.533, 7.342], [9.874, 2.971, 10.668], [9.276, 0.408, 11.264], [4.6, 6.955, 11.916], [4.771, 2.489, 8.864], [7.385, 0.239, 15.124], [4.986, 4.71, 10.631], [3.667, 1.329, 8.488], [3.206, 6.38, 9.637], [2.744, 3.464, 5.414], [8.448, 7.494, 6.64], [8.56, 6.969, 12.436], [6.256, 10.441, 14.0], [3.612, 7.319, 6.37], [2.276, 4.732, 13.074], [7.721, 10.218, 5.902], [0.664, 5.128, 5.721], [2.115, 6.365, 8.419], [6.062, 6.389, 8.109], [9.215, 1.941, 11.785], [2.249, 4.91, 5.962], [8.604, 1.15, 8.195], [9.87, 1.815, 5.738], [2.837, 3.373, 10.729], [0.669, 9.67, 8.872], [9.646, 8.207, 10.461], [9.361, 3.34, 5.4], [0.924, 1.578, 5.273], [7.606, 2.42, 8.01], [9.434, 7.773, 7.918], [8.337, 8.736, 5.6], [10.436, 8.179, 9.084], [4.711, 6.505, 7.248], [5.095, 2.307, 11.582], [7.852, 10.403, 7.514], [8.746, 9.72, 12.209], [9.651, 4.77, 6.144], [9.295, 4.494, 7.716], [0.79, 6.795, 9.187], [6.132, 10.405, 5.556], [3.072, 6.178, 5.314], [6.828, 4.998, 13.33], [4.128, 8.732, 5.784], [7.008, 7.414, 7.334], [8.808, 6.131, 5.81], [6.715, 4.896, 8.098], [2.352, 7.602, 7.38], [0.399, 8.242, 12.895], [8.712, 0.802, 5.158], [3.008, 0.965, 15.104], [2.51, 1.845, 7.469], [8.744, 0.546, 9.72], [6.994, 7.459, 14.436], [0.371, 3.966, 11.436], [8.842, 1.771, 23.219], [3.266, 7.033, 19.142], [8.57, 7.55, 15.963], [1.856, 7.029, 17.541], [2.238, 10.203, 17.279], [8.812, 3.522, 21.265], [0.39, 2.043, 15.837], [1.035, 5.102, 15.765], [1.157, 8.757, 23.293], [2.169, 8.801, 19.311], [7.273, 3.719, 17.515], [4.709, 3.611, 17.655], [4.966, 5.259, 21.749], [8.845, 8.764, 23.229], [8.809, 10.51, 21.273], [1.824, 2.202, 12.944], [6.086, 3.513, 21.453], [3.596, 1.764, 23.231], [8.815, 7.021, 21.264], [4.905, 0.251, 17.811], [0.842, 7.016, 21.464], [3.316, 3.472, 19.157], [4.285, 3.29, 14.482], [2.209, 5.235, 19.278], [3.597, 8.754, 23.219], [7.556, 7.012, 22.846], [7.52, 1.607, 19.009], [10.222, 5.268, 21.75], [9.943, 5.207, 19.583], [9.768, 6.868, 17.679], [7.55, 3.517, 22.845], [3.563, 6.993, 21.271], [8.501, 7.028, 19.21], [3.424, 10.45, 19.172], [10.222, 8.762, 21.762], [3.556, 10.516, 21.274], [3.557, 3.504, 21.266], [3.595, 5.25, 23.225], [10.222, 1.765, 21.758], [1.155, 1.765, 23.288], [1.152, 5.265, 23.283], [7.553, 10.514, 22.853], [8.731, 10.478, 19.23], [7.243, 6.842, 17.409], [0.834, 3.515, 21.467], [2.307, 10.511, 22.863], [6.406, 8.76, 23.277], [0.835, 10.512, 21.479], [8.593, 3.587, 19.176], [5.937, 5.278, 18.064], [6.401, 5.264, 23.275], [4.676, 8.729, 19.587], [8.842, 5.272, 23.216], [0.812, 5.233, 17.75], [5.923, 1.978, 17.845], [7.381, 5.316, 19.498], [9.978, 1.854, 19.619], [2.305, 7.007, 22.856], [0.662, 8.674, 17.791], [4.636, 6.805, 17.684], [4.965, 1.764, 21.755], [2.232, 1.618, 19.197], [6.403, 1.77, 23.278], [7.543, 8.897, 19.006], [4.444, 9.23, 15.819], [4.973, 8.758, 21.753], [0.684, 1.807, 17.827], [6.081, 10.514, 21.469], [8.717, 0.976, 14.604], [2.306, 3.511, 22.854], [6.088, 7.009, 21.454], [4.708, 5.206, 19.671], [2.095, 9.056, 14.912], [4.672, 1.379, 13.467], [8.854, 2.851, 15.614], [3.592, 10.066, 12.791], [9.995, 8.675, 19.594], [4.75, 1.908, 19.658], [4.615, 5.056, 13.327], [4.885, 8.436, 13.676], [1.996, 3.438, 17.53], [1.539, 6.893, 14.526], [7.592, 9.421, 16.116], [3.746, 6.673, 14.454], [10.099, 10.526, 17.777], [6.842, 1.484, 16.109], [9.874, 3.489, 17.621], [1.581, 10.414, 13.278], [10.355, 8.354, 15.888], [2.197, 3.232, 15.106], [5.788, 8.701, 17.516], [8.891, 5.863, 14.84]]}, "notes_on_the_results": {"known_limit": "Where our DFT code holds a lanthanide's 4f shell in the core, it uses pslibrary's PAW files with an added f projector. That projector was set by agreement with VASP, so a repeat in VASP isn't wholly independent. "}, "run_times": ["melt and quench of 2 cells with the learned potential PET-MAD, 64 runs (164 atoms): 3,601 to 6,739 s each on 4 vCPUs (AMD EPYC).", "r²SCAN relaxation in VASP, 128 runs (164 atoms): 1,107 to 6,938 s each on 16 vCPUs (AMD EPYC, Intel Xeon).", "HSE06 single point in VASP, 4 runs (164 atoms): 1,391 to 2,169 s each on 16 vCPUs (AMD EPYC, Intel Xeon)."]}